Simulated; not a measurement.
{"formula": "TiNbC2", "space_group": "R-3m", "property": "relaxed structure and formation energy", "method": {"name": "r²SCAN", "program": "dft", "known_error": "On alloys and other crystals with few anions or none in our tests, it missed measured formation enthalpies by 0.05 eV per atom and volumes by 1.5% on average. Its competing phases and elements may have used any of our builds. Put on one zero, their energies agreed within 0.13 meV per atom in nine of ten, but about one magnetic run in fifty ended in another state."}, "notes": ["A learned potential took the relaxation's first steps, and DFT finished it. No distortion of lower symmetry was looked for, except any that an order of spins or orbitals brings, so the crystal may be unstable against one.", "The hull is built from a list of measured and predicted phases of these elements, in the same method. Most of those were relaxed by a learned potential and then loosely by DFT, which in a few left the potential's cell as it was.", "In our tests the cohesive energies of 22 transition metals missed by 0.4 eV per atom on average, and a compound carries its elements' errors in proportion.", "The states at the Fermi level are averaged over about 0.1 eV.", "The formation energy is relative to ω-Ti (lower in r²SCAN than its usual form), bcc Nb and graphite.", "The relaxed crystal is itself among the listed phases, one from the Materials Project."], "caution": "Some of these results are doubtful; see the notes after them.", "structure": {"cell": {"a": 3.12, "c": 15.244}, "sites": [["Ti", "3a", 0, 0, 0], ["Nb", "3b", 0, 0, 0.5], ["C", "6c", 0, 0, 0.2518]], "relaxed_in": "r²SCAN", "before_relaxation": {"source": "a calculated one from the Materials Project", "space_group": "R-3m", "cell": {"a": 3.13, "c": 15.29}, "sites": [["Ti", "3a", 0, 0, 0], ["Nb", "3b", 0, 0, 0.5], ["C", "6c", 0, 0, 0.2524]]}}, "values": {"formation_energy_eV_per_atom": -0.84, "energy_above_hull_meV_per_atom": 7, "cohesive_energy_eV_per_atom": 7.43, "band_gap_eV": 0.0, "states_at_fermi_level_per_eV_per_atom": 0.3, "unenhanced_sommerfeld_coefficient_mJ_per_K2_per_mol_of_atoms": 0.71, "density_g_per_cm3": 6.39, "volume_Å3_per_atom": 10.71, "magnetic_order": "none", "dimensions_of_bonding": 3, "is_polar": false, "nearest_neighbours_Å": {"Ti–C": 2.19, "Nb–C": 2.22}, "neighbours": {"Ti": "6 C at 2.19 Å, 6 Nb at 3.11 Å and 6 Ti at 3.12 Å [TiC₆ octahedron]", "Nb": "6 C at 2.22 Å, 6 Ti at 3.11 Å and 6 Nb at 3.12 Å [NbC₆ octahedron]", "C": "3 Ti at 2.19 Å and 3 Nb at 2.22 Å"}, "lowest_mixture_of_other_formulas": [{"formula": "TiNb2C3", "space_group": "C2/m", "share_of_atoms": 0.5, "formation_energy_eV_per_atom": -0.78, "structure_is_from": "Alexandria"}, {"formula": "Ti2NbC3", "space_group": "Pnma", "share_of_atoms": 0.5, "formation_energy_eV_per_atom": -0.9, "structure_is_from": "Alexandria"}], "energy_above_that_mixture_meV_per_atom": 0}, "notes_on_the_results": {"notes": ["Through its 6 C, Ti shares edges with 6 Ti and 6 Nb, and corners with 6 Nb. Through its 6 C, Nb shares edges with 6 Ti and 6 Nb, and corners with 6 Ti.", "The crystal lies 7 meV per atom above another structure of this formula, one from our own calculations in space group I4_1/amd. That structure has a formation energy of −0.846 eV per atom and 10.7 Å³ per atom, and is listed with 8 atoms in its primitive cell. On its own mesh of k-points, that structure's gap is zero in r²SCAN.", "No lower state came from starting with parallel spins."]}, "run_times": {"relaxation_and_ground_state": ["The learned potential PET-MAD, first guess at the structure, which DFT may not use (4 atoms): 13 s on 4 vCPUs (Intel Xeon).", "r²SCAN single point, 4 runs (4 atoms): from 4 s (864 k-points, light settings) to 6 s (864 k-points, spin-polarised, light settings) on 4 vCPUs (AMD EPYC), summing to 21 s.", "r²SCAN relaxation (4 atoms, 864 k-points, 6 steps): 7 s on 4 vCPUs (AMD EPYC).", "r²SCAN relaxation (4 atoms, 5,324 k-points, 5 steps): 12 s on 16 vCPUs (Intel Xeon).", "r²SCAN single point with band energies (4 atoms, 1,323 k-points, bands at 522 k-points): 8 s on 4 vCPUs (AMD EPYC).", "Together these used 6.5 vCPU-minutes."]}}